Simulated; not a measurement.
{"formula": "U2N3H", "space_group": "C2/m", "property": "band gap", "method": {"name": "HSE06, without phonons or spin–orbit coupling", "program": "dft", "known_error": "We have no test on such magnets, and in our tests on four magnetic dioxides of actinides HSE06 missed the measured gap by 0.3 eV on average."}, "notes": ["The least direct gap is taken within one spin.", "HSE06's band edges were sought on its k-mesh, at points where the ground state's bands lie at or near their edges, and where its own levels pointed to a narrower gap. So a place that symmetry doesn't fix is usually taken from those bands, and is only rough.", "HSE06 with spin–orbit coupling isn't set up here for magnets.", "Spin–orbit coupling, which is left out, splits a partly filled f shell, and may change this gap markedly.", "Coordinates of k are in the reciprocal axes of the conventional cell.", "The remaining notes are on the crystal's structure and ground state.", "A partly filled 5f shell has several states in r²SCAN, and a calculation can end in one that is up to 0.1 eV per atom above the lowest, with another gap and another ranking of the magnetic orders. In our tests, r²SCAN's volumes for metals with moments on uranium ran from 4% too small to 7% too large. In our tests against measurement, r²SCAN bound U₂N₃ too strongly, by 0.12 to 0.15 eV per atom, though it had UN's formation energy right.", "DFT can miss strong correlation in the 5f bands of uranium, so the real states at the Fermi level may be quite different.", "r²SCAN can give a metal moments that are too large, or that the real one lacks, and can choose the wrong order."], "caution": "Some of these results are doubtful; see the notes after them.", "structure": {"cell": {"a": 12.353, "b": 3.78, "c": 6.51, "beta": 98.85}, "sites": [["U", "4i", 0.1274, 0, 0.3892], ["U", "4i", 0.3692, 0, 0.1294], ["N", "4i", 0.0595, 0, 0.6955], ["N", "4i", 0.1818, 0, 0.0766], ["N", "4i", 0.3179, 0, 0.4568], ["H", "4i", 0.4405, 0, 0.8163]], "relaxed_in": "r²SCAN", "starting_structure": "a guess, made by putting other elements into another crystal's structure, and relaxing or resizing it with learned potentials"}, "values": {"band_gap_eV": 0.92, "gap_type": "indirect", "valence_top_at": "zone-boundary point k = (1, 0, 0)", "conduction_bottom_at": "near k = (0, 0.5, 0)", "least_direct_gap_eV": 1.09, "least_direct_gap_at": "zone-boundary point k = (1, 0, 0)", "band_gap_with_spin_orbit_eV": null}, "ground_state": {"method": "r²SCAN", "program": "dft", "energy_above_hull_meV_per_atom": 0, "band_gap_eV": 0.0, "band_gap_with_spin_orbit_eV": 0.0, "magnetic_order": "ferromagnetic"}, "notes_on_the_results": {"notes": ["Both edges belong to the majority spin.", "HSE06's state is the lower of two that were found with the d or f orbitals filled differently, by 16 meV per atom.", "The structure was relaxed as a metal's, since r²SCAN leaves it no gap.", "The remaining notes are on the crystal's structure and ground state.", "The ground state's moments on uranium are the spins alone, without the orbital moments that spin–orbit coupling brings. The real moments on uranium, and their order, may be quite different, and in many such metals they vanish."]}, "run_times": {"this_property": ["HSE06 single point with band energies, 2 runs (12 atoms, 96 k-points, bands at 16 k-points, spin-polarised): 23 to 53 min each on 16 vCPUs (Intel Xeon).", "PBEsol+U single point, 2 runs (12 atoms, 16 k-points, spin-polarised): 11 to 18 s each on 4 vCPUs (Intel Xeon).", "PBEsol+U search for the lowest filling of the orbitals (12 atoms, 16 k-points, spin-polarised, light settings): 2.7 min on 4 vCPUs (Intel Xeon).", "Together these used 21 vCPU-hours."]}}